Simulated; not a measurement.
{"formula": "C6H12CuN2O8", "space_group": "Fdd2", "property": "relaxed structure and formation energy", "method": {"name": "r²SCAN+rVV10", "program": "dft", "known_error": "On molecular and organic crystals with hydrogen in our tests, none with a Hubbard U, it put 14 formation energies 0.1 eV per atom below their measured enthalpies, and made volumes 5% too small, on average. Its competing phases and elements may have used any of our builds. Put on one zero, their energies agreed within 0.13 meV per atom in nine of ten, but about one magnetic run in fifty ended in another state."}, "notes": ["The hull is built from a list of measured and predicted phases of these elements, in the same method. Most of those were relaxed by a learned potential and then loosely by DFT, which in a few left the potential's cell as it was.", "In our tests the cohesive energies of 22 transition metals missed by 0.4 eV per atom on average, and a compound carries its elements' errors in proportion.", "The formation energy leaves out zero-point energy, which matters with so much hydrogen, and in our tests those of compounds rich in N–H bonds lay 0.06 to 0.19 eV per atom below their measured enthalpies.", "An organic compound can lie far above the hull and still keep, since its bonds change only over high barriers.", "The groups are judged by their atoms' distances, and leave out bonds to metals.", "A label such as H1 counts that element's sites, in the structure's order.", "The formation energy is relative to N₂ molecules, H₂ molecules, fcc Cu, graphite and O₂ molecules.", "r²SCAN binds monovalent Cu in oxides too weakly against divalent Cu and the metal, by about 0.1 eV for each Cu atom in our test against measurement. So it makes Cu₂O unstable against CuO and Cu, though the real one is stable.", "Without a U, the gap in r²SCAN+rVV10 of a compound with moments on an open d shell can be several times too narrow.", "r²SCAN+rVV10 can choose the wrong magnetic order, or give one to a crystal that really has none."], "caution": "Some of these results are doubtful; see the notes after them.", "structure": {"cell": {"a": 13.39, "b": 16.293, "c": 9.045}, "sites": [["N", "16b", 0.0702, 0.1015, 0], ["H", "16b", -0.005, 0.0889, 0.0068], ["H", "16b", 0.0495, 0.2946, 0.9872], ["H", "16b", 0.0677, 0.2566, 0.4984], ["H", "16b", 0.0831, 0.1343, 0.9025], ["H", "16b", 0.0905, 0.1355, 0.0921], ["H", "16b", 0.1072, 0.0457, 1.0018], ["Cu", "8a", 0, 0, 0.4944], ["C", "16b", 0.0318, 0.1968, 0.4949], ["C", "16b", 0.0526, 0.1525, 0.6392], ["C", "16b", 0.0619, 0.1513, 0.3567], ["O", "16b", 0.037, 0.0758, 0.6506], ["O", "16b", 0.0365, 0.0773, 0.3383], ["O", "16b", 0.0826, 0.1946, 0.7462], ["O", "16b", 0.1112, 0.1894, 0.2592]], "relaxed_in": "r²SCAN+rVV10", "before_relaxation": {"source": "a measured one from the Crystallography Open Database", "space_group": "Fdd2", "cell": {"a": 13.848, "b": 16.454, "c": 9.107}, "sites": [["N", "16b", 0.0699, 0.0983, 0], ["H", "16b", 0.0076, 0.0891, 0.024], ["H", "16b", 0.0274, 0.2972, 0.984], ["H", "16b", 0.0589, 0.2446, 0.5], ["H", "16b", 0.083, 0.125, 0.927], ["H", "16b", 0.087, 0.123, 0.074], ["H", "16b", 0.102, 0.0506, 0.99], ["Cu", "8a", 0, 0, 0.495], ["C", "16b", 0.0381, 0.1941, 0.4955], ["C", "16b", 0.0554, 0.15, 0.6387], ["C", "16b", 0.0653, 0.1485, 0.3576], ["O", "16b", 0.0379, 0.0744, 0.6497], ["O", "16b", 0.0377, 0.0759, 0.3401], ["O", "16b", 0.0853, 0.1905, 0.7456], ["O", "16b", 0.1122, 0.1853, 0.2608]]}}, "values": {"formation_energy_eV_per_atom": -0.766, "energy_above_hull_meV_per_atom": 82, "cohesive_energy_eV_per_atom": 4.59, "band_gap_eV": 1.76, "gap_is_direct": true, "least_direct_gap_eV": 1.76, "density_g_per_cm3": 2.04, "volume_Å3_per_atom": 8.51, "magnetic_order": "ferromagnetic", "kind_of_order_is_decided_in_this_method": false, "net_moment_μB_per_formula_unit": 1.0, "covalent_groups_of_non_metals_per_formula_unit": {"NH4": 2, "C3H2O4": 2}, "dimensions_of_bonding": 3, "is_polar": true, "nearest_neighbours_Å": {"N–H": 1.03, "H–C": 1.09, "C–O": 1.25, "Cu–O": 1.94}, "neighbours": {"N": "4 H (1 at 1.03, 2 at 1.04 and 1 at 1.05 Å)", "H1, H5 and H6": "1 N at 1.03 to 1.04 Å, facing 1 O at 1.77 to 1.85 Å (N–H···O 165 to 176°)", "H2 and H3": "1 C at 1.09 to 1.10 Å", "H4": "1 N at 1.05 Å, facing 1 O at 1.72 Å (N–H···O 170°)", "Cu": "6 O (2 at 1.94, 2 at 1.95 and 2 at 2.42 Å) [CuO₆ octahedron, uneven bonds, angles 87 to 93°]", "C1": "2 H at 1.09 and 1.10 Å (109° apart) and 2 C at 1.51 and 1.52 Å (C–C–C 115°)", "C2 and C3": "2 O at 1.25 to 1.27 Å (121 to 122° apart) and 1 C at 1.51 to 1.52 Å", "O1 and O2": "1 C at 1.26 to 1.27 Å and 1 Cu at 1.94 to 1.95 Å (C–O–Cu 126 to 127°)", "O3": "1 C at 1.25 Å and 1 Cu at 2.42 Å (C–O–Cu 120°)", "O4": "1 C at 1.26 Å"}, "lowest_mixture_of_other_formulas": [{"formula": "NH4HCO3", "space_group": "Pccn", "share_of_atoms": 0.69, "formation_energy_eV_per_atom": -0.965, "structure_is_from": "the Materials Project"}, {"formula": "C", "share_of_atoms": 0.121}, {"formula": "H2O", "space_group": "R-3", "share_of_atoms": 0.103, "formation_energy_eV_per_atom": -1.067, "structure_is_from": "the Materials Project"}, {"formula": "CO2", "space_group": "Pa-3", "share_of_atoms": 0.052, "formation_energy_eV_per_atom": -1.384, "structure_is_from": "the Materials Project"}, {"formula": "Cu", "share_of_atoms": 0.035}], "energy_above_that_mixture_meV_per_atom": 82}, "measured": ["Measured at an unlisted temperature: a = 13.848 Å, b = 16.454 Å and c = 9.107 Å (Delgado et al., CrystEngComm, 2006; COD 7203404). The relaxed volume is 4.9% smaller. In the measured cell, the relaxed fractional coordinates put every atom but H within 0.10 Å of its measured place, and every H within 0.32 Å. A measured place of H is often rough, above all where it was found with X-rays, which hardly see H and put it too near the atom that it is bonded to.", "Measured: volume 8.80 Å³/atom (100 K, diffraction).", "Measured: volume 8.94 Å³/atom (293 K, diffraction)."], "notes_on_the_results": {"notes": ["DFT reaches this structure both by itself and after a learned potential has taken the relaxation's first steps. No distortion of lower symmetry was looked for, except any that an order of spins or orbitals brings, so the crystal may be unstable against one.", "Learned potentials relaxed some other structures of this formula and put them higher, and DFT didn't calculate them. The nearest is in space group P-1, and is estimated to lie about 170 meV per atom higher.", "The relaxed crystal is itself among the listed phases, and the Materials Project or the COD lists a sample in its space group.", "The magnetic order is undecided, since the lowest states are too close to rank with confidence.", "The band gap is direct, at Γ. Both edges of the gap belong to the minority spin."]}, "run_times": {"relaxation_and_ground_state": ["The learned potential PET-MAD, first guess at the structure, which DFT may not use (58 atoms): 15 s on 4 vCPUs (Intel Xeon).", "r²SCAN+rVV10 single point, 8 runs (spin-polarised): from 13 s (58 atoms, 16 k-points, light settings) to 27 s (58 atoms, 3×3×3 k-mesh) on 16 vCPUs, summing to 2.8 min.", "r²SCAN+rVV10 single point (58 atoms, 16 k-points, light settings): 16 s on 4 vCPUs (AMD EPYC).", "r²SCAN+rVV10 relaxation, 5 runs (spin-polarised): from 34 s (58 atoms, 16 k-points, 8 steps) to 2.4 min (116 atoms, 64 k-points, 2 steps) on 16 vCPUs (AMD EPYC), summing to 5.5 min.", "r²SCAN+rVV10 single point with band energies, 2 runs (58 atoms, 128 k-points, spin-polarised): 53 s (bands at 4 k-points) and 63 s (bands at 51 k-points) on 16 vCPUs (AMD EPYC).", "Together these used 2.8 vCPU-hours."]}}